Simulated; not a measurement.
{"series": "A molecule breaks one of a surface atom's bonds (the etchant: HF; the proton's relay: none; the surface: α-cristobalite SiO₂(101) with 4.9 NH₂ per nm²; the site: 1; the atom's end groups at first: F; the kind of bond: one to the solid; the earlier steps' gas: HF)", "what_changes": "the number of earlier steps on that atom", "about": "These values are gathered from the members' own records, and the series may have further members that aren't given here. A pair of members is compared in the methods that have both. The methods disagree on it if two put it in opposite orders, each by more than any stated margin, and it's otherwise too close to tell if one is within that margin. Signs are counted likewise. A percentage is null where the mean size is within the margin. Agreement between methods doesn't show that they're right.", "quantities": [{"quantity": "the barrier from the lowest earlier minimum on the surface to the saddle, in eV", "methods_and_checks": ["Plane-wave PAW DFT on slabs in VASP 6.6.1, with no zero-point terms. A learned potential proposed the structures, r²SCAN+rVV10 converged them, and any other method is a single point on those. Where 17 saddles from the same search were set against experiments, mostly for small molecules on silicon and metals, r²SCAN+rVV10's energy from the gas was off by 0.38 eV on average (70% of their mean size), and too low in 16. Against seven measured activation energies of eliminations from silanes, halodisilanes and germanes in the gas, r²SCAN+rVV10 with zero-point terms was off by 0.18 eV on average (8%), and missed our mark on the changes between like reactions (0.28 eV off, or about 100% of their mean size). On those molecules ωB97M-V (7%) and CCSD(T) (5%) met our marks. The highest step of one atom's removal didn't predict the measured activation energies of eight whole etches of Si and SiO₂, and missed our mark. Three of those, all by halogens or their atoms, had a stage for which no path to a stable product was found, and the other five were off by 0.8 eV on average (about 80%). These checks, and any counts of repeated searches, are from calculations in our DFT code, another code. The quickest 26 of 28 steps that were searched afresh in both codes had the same sort of outcome, though in one a search found only a part of the path. Their r²SCAN+rVV10 barriers and other energies differed by a mean 0.018 eV (under 2%), and by at most 0.05 eV but for two reaction energies (0.13 and 0.28 eV), whose searches probably found different products. The other 2 weren't compared. RPBE has no dispersion term, so can put a state that dispersion binds, as it does a large adsorbed molecule, far too high. The methods' agreement is therefore also counted without it. A value “on a cluster” is a hybrid's on the slab, corrected to the named method on a cluster that is cut from it, and so isn't independent of that hybrid's."], "members": [{"member": "0, (*O)₃SiF, bond to *O (a back bond)", "note": "Its own record lists a doubt.", "r²SCAN+rVV10": 1.4, "CCSD(T) on a cluster": 1.65, "HSE06-D3(BJ)": 1.53, "rev-vdW-DF2": 1.36, "RPBE": 1.59, "ωB97M-V on a cluster": 1.53}, {"member": "1, (*O)₂SiF₂, bond to *O (a back bond)", "note": "Its own record lists a doubt.", "r²SCAN+rVV10": 1.35, "CCSD(T) on a cluster": 1.54, "HSE06-D3(BJ)": 1.44, "rev-vdW-DF2": 1.34, "RPBE": 1.59, "ωB97M-V on a cluster": 1.41}, {"member": "2, (*O)SiF₃, bond to *O (a back bond)", "note": "Its own record lists a doubt.", "r²SCAN+rVV10": 1.16, "CCSD(T) on a cluster": 1.42, "HSE06-D3(BJ)": 1.29, "rev-vdW-DF2": 1.1, "RPBE": 1.41, "ωB97M-V on a cluster": 1.3}], "agreement": {"margin": 0.03, "all methods but CCSD(T) on a cluster and RPBE and ωB97M-V on a cluster": {"on_each_member's_sign": {"agree": 3, "disagree": 0}, "on_each_pair's_order": {"agree": 2, "disagree": 0, "too_close_to_tell": 1}}, "all methods": {"on_each_member's_sign": {"agree": 3, "disagree": 0}, "on_each_pair's_order": {"agree": 2, "disagree": 0, "too_close_to_tell": 1}}, "HSE06-D3(BJ) against r²SCAN+rVV10": {"on_each_member's_sign": {"agree": 3, "disagree": 0}, "on_each_pair's_order": {"agree": 3, "disagree": 0}, "mean_difference": 0.117, "mean_absolute_difference_as_percent_of_the_mean_size": 9.0, "mean_absolute_difference_in_changes_between_members_as_percent_of_their_mean_size": 16.7}, "rev-vdW-DF2 against r²SCAN+rVV10": {"on_each_member's_sign": {"agree": 3, "disagree": 0}, "on_each_pair's_order": {"agree": 2, "disagree": 0, "too_close_to_tell": 1}, "mean_difference": -0.0367, "mean_absolute_difference_as_percent_of_the_mean_size": 2.8, "mean_absolute_difference_in_changes_between_members_as_percent_of_their_mean_size": 20.8}, "CCSD(T) on a cluster against r²SCAN+rVV10": {"on_each_member's_sign": {"agree": 3, "disagree": 0}, "on_each_pair's_order": {"agree": 3, "disagree": 0}, "mean_difference": 0.233, "mean_absolute_difference_as_percent_of_the_mean_size": 17.9, "mean_absolute_difference_in_changes_between_members_as_percent_of_their_mean_size": 29.2}, "RPBE against r²SCAN+rVV10": {"on_each_member's_sign": {"agree": 3, "disagree": 0}, "on_each_pair's_order": {"agree": 2, "disagree": 0, "too_close_to_tell": 1}, "mean_difference": 0.227, "mean_absolute_difference_as_percent_of_the_mean_size": 17.4, "mean_absolute_difference_in_changes_between_members_as_percent_of_their_mean_size": 25.0}, "ωB97M-V on a cluster against r²SCAN+rVV10": {"on_each_member's_sign": {"agree": 3, "disagree": 0}, "on_each_pair's_order": {"agree": 3, "disagree": 0}, "mean_difference": 0.11, "mean_absolute_difference_as_percent_of_the_mean_size": 8.4, "mean_absolute_difference_in_changes_between_members_as_percent_of_their_mean_size": 33.3}}}, {"quantity": "the largest rise on the whole way from the reactants to the products, any desorption included, in eV", "methods_and_checks": ["Plane-wave PAW DFT on slabs in VASP 6.6.1, with no zero-point terms. A learned potential proposed the structures, r²SCAN+rVV10 converged them, and any other method is a single point on those. Where 17 saddles from the same search were set against experiments, mostly for small molecules on silicon and metals, r²SCAN+rVV10's energy from the gas was off by 0.38 eV on average (70% of their mean size), and too low in 16. Against seven measured activation energies of eliminations from silanes, halodisilanes and germanes in the gas, r²SCAN+rVV10 with zero-point terms was off by 0.18 eV on average (8%), and missed our mark on the changes between like reactions (0.28 eV off, or about 100% of their mean size). On those molecules ωB97M-V (7%) and CCSD(T) (5%) met our marks. The highest step of one atom's removal didn't predict the measured activation energies of eight whole etches of Si and SiO₂, and missed our mark. Three of those, all by halogens or their atoms, had a stage for which no path to a stable product was found, and the other five were off by 0.8 eV on average (about 80%). These checks, and any counts of repeated searches, are from calculations in our DFT code, another code. The quickest 26 of 28 steps that were searched afresh in both codes had the same sort of outcome, though in one a search found only a part of the path. Their r²SCAN+rVV10 barriers and other energies differed by a mean 0.018 eV (under 2%), and by at most 0.05 eV but for two reaction energies (0.13 and 0.28 eV), whose searches probably found different products. The other 2 weren't compared. RPBE has no dispersion term, so can put a state that dispersion binds, as it does a large adsorbed molecule, far too high. The methods' agreement is therefore also counted without it. A value “on a cluster” is a hybrid's on the slab, corrected to the named method on a cluster that is cut from it, and so isn't independent of that hybrid's."], "members": [{"member": "0, (*O)₃SiF, bond to *O (a back bond)", "note": "Its own record lists a doubt.", "r²SCAN+rVV10": 1.4, "CCSD(T) on a cluster": 1.65, "HSE06-D3(BJ)": 1.53, "rev-vdW-DF2": 1.36, "RPBE": 1.59, "ωB97M-V on a cluster": 1.53}, {"member": "1, (*O)₂SiF₂, bond to *O (a back bond)", "note": "Its own record lists a doubt.", "r²SCAN+rVV10": 1.35, "CCSD(T) on a cluster": 1.54, "HSE06-D3(BJ)": 1.44, "rev-vdW-DF2": 1.34, "RPBE": 1.59, "ωB97M-V on a cluster": 1.41}, {"member": "2, (*O)SiF₃, bond to *O (a back bond)", "note": "Its own record lists a doubt.", "r²SCAN+rVV10": 1.16, "CCSD(T) on a cluster": 1.42, "HSE06-D3(BJ)": 1.29, "rev-vdW-DF2": 1.1, "RPBE": 1.41, "ωB97M-V on a cluster": 1.3}], "agreement": {"margin": 0.03, "all methods but CCSD(T) on a cluster and RPBE and ωB97M-V on a cluster": {"on_each_member's_sign": {"agree": 3, "disagree": 0}, "on_each_pair's_order": {"agree": 2, "disagree": 0, "too_close_to_tell": 1}}, "all methods": {"on_each_member's_sign": {"agree": 3, "disagree": 0}, "on_each_pair's_order": {"agree": 2, "disagree": 0, "too_close_to_tell": 1}}, "HSE06-D3(BJ) against r²SCAN+rVV10": {"on_each_member's_sign": {"agree": 3, "disagree": 0}, "on_each_pair's_order": {"agree": 3, "disagree": 0}, "mean_difference": 0.117, "mean_absolute_difference_as_percent_of_the_mean_size": 9.0, "mean_absolute_difference_in_changes_between_members_as_percent_of_their_mean_size": 16.7}, "rev-vdW-DF2 against r²SCAN+rVV10": {"on_each_member's_sign": {"agree": 3, "disagree": 0}, "on_each_pair's_order": {"agree": 2, "disagree": 0, "too_close_to_tell": 1}, "mean_difference": -0.0367, "mean_absolute_difference_as_percent_of_the_mean_size": 2.8, "mean_absolute_difference_in_changes_between_members_as_percent_of_their_mean_size": 20.8}, "CCSD(T) on a cluster against r²SCAN+rVV10": {"on_each_member's_sign": {"agree": 3, "disagree": 0}, "on_each_pair's_order": {"agree": 3, "disagree": 0}, "mean_difference": 0.233, "mean_absolute_difference_as_percent_of_the_mean_size": 17.9, "mean_absolute_difference_in_changes_between_members_as_percent_of_their_mean_size": 29.2}, "RPBE against r²SCAN+rVV10": {"on_each_member's_sign": {"agree": 3, "disagree": 0}, "on_each_pair's_order": {"agree": 2, "disagree": 0, "too_close_to_tell": 1}, "mean_difference": 0.227, "mean_absolute_difference_as_percent_of_the_mean_size": 17.4, "mean_absolute_difference_in_changes_between_members_as_percent_of_their_mean_size": 25.0}, "ωB97M-V on a cluster against r²SCAN+rVV10": {"on_each_member's_sign": {"agree": 3, "disagree": 0}, "on_each_pair's_order": {"agree": 3, "disagree": 0}, "mean_difference": 0.11, "mean_absolute_difference_as_percent_of_the_mean_size": 8.4, "mean_absolute_difference_in_changes_between_members_as_percent_of_their_mean_size": 33.3}}}, {"quantity": "the saddle's energy from the gas, in eV", "methods_and_checks": ["Plane-wave PAW DFT on slabs in VASP 6.6.1, with no zero-point terms. A learned potential proposed the structures, r²SCAN+rVV10 converged them, and any other method is a single point on those. Where 17 saddles from the same search were set against experiments, mostly for small molecules on silicon and metals, r²SCAN+rVV10's energy from the gas was off by 0.38 eV on average (70% of their mean size), and too low in 16. Against seven measured activation energies of eliminations from silanes, halodisilanes and germanes in the gas, r²SCAN+rVV10 with zero-point terms was off by 0.18 eV on average (8%), and missed our mark on the changes between like reactions (0.28 eV off, or about 100% of their mean size). On those molecules ωB97M-V (7%) and CCSD(T) (5%) met our marks. The highest step of one atom's removal didn't predict the measured activation energies of eight whole etches of Si and SiO₂, and missed our mark. Three of those, all by halogens or their atoms, had a stage for which no path to a stable product was found, and the other five were off by 0.8 eV on average (about 80%). These checks, and any counts of repeated searches, are from calculations in our DFT code, another code. The quickest 26 of 28 steps that were searched afresh in both codes had the same sort of outcome, though in one a search found only a part of the path. Their r²SCAN+rVV10 barriers and other energies differed by a mean 0.018 eV (under 2%), and by at most 0.05 eV but for two reaction energies (0.13 and 0.28 eV), whose searches probably found different products. The other 2 weren't compared. RPBE has no dispersion term, so can put a state that dispersion binds, as it does a large adsorbed molecule, far too high. The methods' agreement is therefore also counted without it. A value “on a cluster” is a hybrid's on the slab, corrected to the named method on a cluster that is cut from it, and so isn't independent of that hybrid's."], "members": [{"member": "0, (*O)₃SiF, bond to *O (a back bond)", "note": "Its own record lists a doubt.", "r²SCAN+rVV10": 0.72, "CCSD(T) on a cluster": 1.04, "HSE06-D3(BJ)": 0.9, "rev-vdW-DF2": 0.72, "RPBE": 1.16, "ωB97M-V on a cluster": 0.9}, {"member": "1, (*O)₂SiF₂, bond to *O (a back bond)", "note": "Its own record lists a doubt.", "r²SCAN+rVV10": 0.69, "CCSD(T) on a cluster": 0.98, "HSE06-D3(BJ)": 0.87, "rev-vdW-DF2": 0.75, "RPBE": 1.29, "ωB97M-V on a cluster": 0.81}, {"member": "2, (*O)SiF₃, bond to *O (a back bond)", "note": "Its own record lists a doubt.", "r²SCAN+rVV10": 0.35, "CCSD(T) on a cluster": 0.71, "HSE06-D3(BJ)": 0.58, "rev-vdW-DF2": 0.34, "RPBE": 0.96, "ωB97M-V on a cluster": 0.56}], "agreement": {"margin": 0.03, "all methods but CCSD(T) on a cluster and RPBE and ωB97M-V on a cluster": {"on_each_member's_sign": {"agree": 3, "disagree": 0}, "on_each_pair's_order": {"agree": 2, "disagree": 0, "too_close_to_tell": 1}}, "all methods": {"on_each_member's_sign": {"agree": 3, "disagree": 0}, "on_each_pair's_order": {"agree": 2, "disagree": 1}}, "HSE06-D3(BJ) against r²SCAN+rVV10": {"on_each_member's_sign": {"agree": 3, "disagree": 0}, "on_each_pair's_order": {"agree": 2, "disagree": 0, "too_close_to_tell": 1}, "mean_difference": 0.197, "mean_absolute_difference_as_percent_of_the_mean_size": 33.5, "mean_absolute_difference_in_changes_between_members_as_percent_of_their_mean_size": 13.5}, "rev-vdW-DF2 against r²SCAN+rVV10": {"on_each_member's_sign": {"agree": 3, "disagree": 0}, "on_each_pair's_order": {"agree": 2, "disagree": 0, "too_close_to_tell": 1}, "mean_difference": 0.0167, "mean_absolute_difference_as_percent_of_the_mean_size": 4.0, "mean_absolute_difference_in_changes_between_members_as_percent_of_their_mean_size": 18.9}, "CCSD(T) on a cluster against r²SCAN+rVV10": {"on_each_member's_sign": {"agree": 3, "disagree": 0}, "on_each_pair's_order": {"agree": 2, "disagree": 0, "too_close_to_tell": 1}, "mean_difference": 0.323, "mean_absolute_difference_as_percent_of_the_mean_size": 55.1, "mean_absolute_difference_in_changes_between_members_as_percent_of_their_mean_size": 18.9}, "RPBE against r²SCAN+rVV10": {"on_each_member's_sign": {"agree": 3, "disagree": 0}, "on_each_pair's_order": {"agree": 2, "disagree": 0, "too_close_to_tell": 1}, "mean_difference": 0.55, "mean_absolute_difference_as_percent_of_the_mean_size": 93.8, "mean_absolute_difference_in_changes_between_members_as_percent_of_their_mean_size": 45.9}, "ωB97M-V on a cluster against r²SCAN+rVV10": {"on_each_member's_sign": {"agree": 3, "disagree": 0}, "on_each_pair's_order": {"agree": 2, "disagree": 0, "too_close_to_tell": 1}, "mean_difference": 0.17, "mean_absolute_difference_as_percent_of_the_mean_size": 29.0, "mean_absolute_difference_in_changes_between_members_as_percent_of_their_mean_size": 24.3}}}, {"quantity": "the adsorption energy, in eV", "methods_and_checks": ["Plane-wave PAW DFT on slabs in VASP 6.6.1, with no zero-point terms. A learned potential proposed the structures, r²SCAN+rVV10 converged them, and any other method is a single point on those. Where 17 saddles from the same search were set against experiments, mostly for small molecules on silicon and metals, r²SCAN+rVV10's energy from the gas was off by 0.38 eV on average (70% of their mean size), and too low in 16. Against seven measured activation energies of eliminations from silanes, halodisilanes and germanes in the gas, r²SCAN+rVV10 with zero-point terms was off by 0.18 eV on average (8%), and missed our mark on the changes between like reactions (0.28 eV off, or about 100% of their mean size). On those molecules ωB97M-V (7%) and CCSD(T) (5%) met our marks. The highest step of one atom's removal didn't predict the measured activation energies of eight whole etches of Si and SiO₂, and missed our mark. Three of those, all by halogens or their atoms, had a stage for which no path to a stable product was found, and the other five were off by 0.8 eV on average (about 80%). These checks, and any counts of repeated searches, are from calculations in our DFT code, another code. The quickest 26 of 28 steps that were searched afresh in both codes had the same sort of outcome, though in one a search found only a part of the path. Their r²SCAN+rVV10 barriers and other energies differed by a mean 0.018 eV (under 2%), and by at most 0.05 eV but for two reaction energies (0.13 and 0.28 eV), whose searches probably found different products. The other 2 weren't compared. RPBE has no dispersion term, so can put a state that dispersion binds, as it does a large adsorbed molecule, far too high. The methods' agreement is therefore also counted without it. A value “on a cluster” is a hybrid's on the slab, corrected to the named method on a cluster that is cut from it, and so isn't independent of that hybrid's."], "members": [{"member": "0, (*O)₃SiF, bond to *O (a back bond)", "note": "Its own record lists a doubt.", "r²SCAN+rVV10": -0.68, "CCSD(T) on a cluster": -0.62, "HSE06-D3(BJ)": -0.63, "rev-vdW-DF2": -0.64, "RPBE": -0.43, "ωB97M-V on a cluster": -0.63}, {"member": "1, (*O)₂SiF₂, bond to *O (a back bond)", "note": "Its own record lists a doubt.", "r²SCAN+rVV10": -0.66, "CCSD(T) on a cluster": -0.57, "HSE06-D3(BJ)": -0.57, "rev-vdW-DF2": -0.59, "RPBE": -0.3, "ωB97M-V on a cluster": -0.6}, {"member": "2, (*O)SiF₃, bond to *O (a back bond)", "note": "Its own record lists a doubt.", "r²SCAN+rVV10": -0.81, "CCSD(T) on a cluster": -0.71, "HSE06-D3(BJ)": -0.71, "rev-vdW-DF2": -0.76, "RPBE": -0.45, "ωB97M-V on a cluster": -0.75}], "agreement": {"margin": 0.03, "all methods but CCSD(T) on a cluster and RPBE and ωB97M-V on a cluster": {"on_each_member's_sign": {"agree": 3, "disagree": 0}, "on_each_pair's_order": {"agree": 2, "disagree": 0, "too_close_to_tell": 1}}, "all methods": {"on_each_member's_sign": {"agree": 3, "disagree": 0}, "on_each_pair's_order": {"agree": 1, "disagree": 0, "too_close_to_tell": 2}}, "HSE06-D3(BJ) against r²SCAN+rVV10": {"on_each_member's_sign": {"agree": 3, "disagree": 0}, "on_each_pair's_order": {"agree": 2, "disagree": 0, "too_close_to_tell": 1}, "mean_difference": 0.08, "mean_absolute_difference_as_percent_of_the_mean_size": 11.2, "mean_absolute_difference_in_changes_between_members_as_percent_of_their_mean_size": 33.3}, "rev-vdW-DF2 against r²SCAN+rVV10": {"on_each_member's_sign": {"agree": 3, "disagree": 0}, "on_each_pair's_order": {"agree": 2, "disagree": 0, "too_close_to_tell": 1}, "mean_difference": 0.0533, "mean_absolute_difference_as_percent_of_the_mean_size": 7.4, "mean_absolute_difference_in_changes_between_members_as_percent_of_their_mean_size": 20.0}, "CCSD(T) on a cluster against r²SCAN+rVV10": {"on_each_member's_sign": {"agree": 3, "disagree": 0}, "on_each_pair's_order": {"agree": 2, "disagree": 0, "too_close_to_tell": 1}, "mean_difference": 0.0833, "mean_absolute_difference_as_percent_of_the_mean_size": 11.6, "mean_absolute_difference_in_changes_between_members_as_percent_of_their_mean_size": 26.7}, "RPBE against r²SCAN+rVV10": {"on_each_member's_sign": {"agree": 3, "disagree": 0}, "on_each_pair's_order": {"agree": 1, "disagree": 0, "too_close_to_tell": 2}, "mean_difference": 0.323, "mean_absolute_difference_as_percent_of_the_mean_size": 45.1, "mean_absolute_difference_in_changes_between_members_as_percent_of_their_mean_size": 73.3}, "ωB97M-V on a cluster against r²SCAN+rVV10": {"on_each_member's_sign": {"agree": 3, "disagree": 0}, "on_each_pair's_order": {"agree": 2, "disagree": 0, "too_close_to_tell": 1}, "mean_difference": 0.0567, "mean_absolute_difference_as_percent_of_the_mean_size": 7.9, "mean_absolute_difference_in_changes_between_members_as_percent_of_their_mean_size": 6.7}}}, {"quantity": "the reaction energy, in eV", "methods_and_checks": ["Plane-wave PAW DFT on slabs in VASP 6.6.1, with no zero-point terms. A learned potential proposed the structures, r²SCAN+rVV10 converged them, and any other method is a single point on those. Where 17 saddles from the same search were set against experiments, mostly for small molecules on silicon and metals, r²SCAN+rVV10's energy from the gas was off by 0.38 eV on average (70% of their mean size), and too low in 16. Against seven measured activation energies of eliminations from silanes, halodisilanes and germanes in the gas, r²SCAN+rVV10 with zero-point terms was off by 0.18 eV on average (8%), and missed our mark on the changes between like reactions (0.28 eV off, or about 100% of their mean size). On those molecules ωB97M-V (7%) and CCSD(T) (5%) met our marks. The highest step of one atom's removal didn't predict the measured activation energies of eight whole etches of Si and SiO₂, and missed our mark. Three of those, all by halogens or their atoms, had a stage for which no path to a stable product was found, and the other five were off by 0.8 eV on average (about 80%). These checks, and any counts of repeated searches, are from calculations in our DFT code, another code. The quickest 26 of 28 steps that were searched afresh in both codes had the same sort of outcome, though in one a search found only a part of the path. Their r²SCAN+rVV10 barriers and other energies differed by a mean 0.018 eV (under 2%), and by at most 0.05 eV but for two reaction energies (0.13 and 0.28 eV), whose searches probably found different products. The other 2 weren't compared. RPBE has no dispersion term, so can put a state that dispersion binds, as it does a large adsorbed molecule, far too high. The methods' agreement is therefore also counted without it. A value “on a cluster” is a hybrid's on the slab, corrected to the named method on a cluster that is cut from it, and so isn't independent of that hybrid's."], "members": [{"member": "0, (*O)₃SiF, bond to *O (a back bond)", "note": "Its own record lists a doubt. It's to the lowest product found, which is at another bond or site than the path. The path's own is +0.03 eV in r²SCAN+rVV10.", "r²SCAN+rVV10": -0.51, "HSE06-D3(BJ)": -0.37, "rev-vdW-DF2": -0.42, "RPBE": -0.11}, {"member": "1, (*O)₂SiF₂, bond to *O (a back bond)", "note": "Its own record lists a doubt. It's to the lowest product found, which is at another bond or site than the path. The path's own is -0.22 eV in r²SCAN+rVV10.", "r²SCAN+rVV10": -0.5, "HSE06-D3(BJ)": -0.4, "rev-vdW-DF2": -0.44, "RPBE": -0.27}, {"member": "2, (*O)SiF₃, bond to *O (a back bond)", "note": "Its own record lists a doubt. It's to the lowest product found. The path's own is +0.16 eV in r²SCAN+rVV10.", "r²SCAN+rVV10": -0.06, "HSE06-D3(BJ)": 0.01, "rev-vdW-DF2": -0.08, "RPBE": -0.45}], "agreement": {"margin": 0.03, "all methods but RPBE": {"on_each_member's_sign": {"agree": 2, "disagree": 0, "too_close_to_tell": 1}, "on_each_pair's_order": {"agree": 2, "disagree": 0, "too_close_to_tell": 1}}, "all methods": {"on_each_member's_sign": {"agree": 2, "disagree": 0, "too_close_to_tell": 1}, "on_each_pair's_order": {"agree": 0, "disagree": 2, "too_close_to_tell": 1}}, "HSE06-D3(BJ) against r²SCAN+rVV10": {"on_each_member's_sign": {"agree": 2, "disagree": 0, "too_close_to_tell": 1}, "on_each_pair's_order": {"agree": 2, "disagree": 0, "too_close_to_tell": 1}, "mean_difference": 0.103, "mean_absolute_difference_as_percent_of_the_mean_size": 29.0, "mean_absolute_difference_in_changes_between_members_as_percent_of_their_mean_size": 15.6}, "rev-vdW-DF2 against r²SCAN+rVV10": {"on_each_member's_sign": {"agree": 3, "disagree": 0}, "on_each_pair's_order": {"agree": 2, "disagree": 0, "too_close_to_tell": 1}, "mean_difference": 0.0433, "mean_absolute_difference_as_percent_of_the_mean_size": 15.9, "mean_absolute_difference_in_changes_between_members_as_percent_of_their_mean_size": 24.4}, "RPBE against r²SCAN+rVV10": {"on_each_member's_sign": {"agree": 3, "disagree": 0}, "on_each_pair's_order": {"agree": 0, "disagree": 2, "too_close_to_tell": 1}, "mean_difference": 0.08, "mean_absolute_difference_as_percent_of_the_mean_size": 95.3, "mean_absolute_difference_in_changes_between_members_as_percent_of_their_mean_size": 175.6}}}]}